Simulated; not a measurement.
{"property": "adsorption energy", "adsorbate": "NH2", "adsorbate_name": "amino radical", "adsorbate_formula": "H2N", "surface": "bare amorphous InGaZnO₄", "series": ["Adsorption of NHx on bare amorphous InGaZnO₄, changing the number of H", "Adsorption of the radicals CH3, NH2, OH and F on bare amorphous InGaZnO₄, changing the element"], "definition": "The energy of the slab with one adsorbate, less those of the relaxed clean slab and the free adsorbate, so that a negative one means binding. It has no zero-point, thermal or spin–orbit term.", "method": "Plane-wave PAW DFT, with a dipole correction and Gaussian smearing of 0.01 eV, extrapolated to none. r²SCAN+rVV10 relaxed the slabs at a cutoff of 570 eV with the Γ point. rev-vdW-DF2, RPBE-D3 and HSE06-D3 are self-consistent single points on those structures, at 510 eV. D3 is the dftd3 library's, with zero damping for RPBE and Becke–Johnson damping for HSE06. The free adsorbate is in a box, at Γ. The DFT code's cutoffs are the middle of a smooth edge, and its single points have its search for lower electronic states. Its runs with the adsorbate are spin-polarised, with the total moment held. This state may have a partly filled band, so it and the clean slab also had single points with a Γ-centred 3×3 mesh. Those move its energy in r²SCAN+rVV10 only by 0.01 eV (0% of the first value), and the first mesh's values are kept.", "slab": "The slab was cut from a glass that the learned potential PET-MAD-S 1.6 quenched from the melt, and that r²SCAN+rVV10 relaxed to zero stress. Its lower part is held, and carries three split water molecules. That potential placed the water, and annealed the slab, and r²SCAN+rVV10 then chose among several forms. Its cell has 51 O, 12 Zn, 12 In, 12 Ga and 6 H, and one adsorbate on one side, which is 0.86 per nm².", "search": "The learned potential PET-MAD with D3 proposed poses from 80 starts and 24 further moves. DFT took a few steps in 10 trials, and went on to relax 2. The search was for the whole molecule, and didn't look for its reactions, whose products may lie much lower. Starts were put in contact, so a barrier may lie between the gas and a structure here.", "known_errors": "Against 25 measured energies of small molecules on bare MgO, TiO₂ and ZnO, r²SCAN+rVV10 passed our check. It missed them by 0.12 eV on average (20% of their mean), always binding too strongly, and changes between like cases by 0.08 eV (23%). The other methods' errors in the energies were 9% in rev-vdW-DF2, 17% in RPBE-D3, 24% in HSE06-D3 and 19% in ωB97M-V. None of those adsorbates was a radical or a reactive fragment, so this case counts as unchecked. In 76 adsorptions of molecules on silicon and, less often, its oxide and nitride, mostly weak ones, the mean differences from our values corrected to CCSD(T) were 8% (0.05 eV) for r²SCAN+rVV10, 10% for rev-vdW-DF2, 12% for ωB97M-V, 15% for RPBE-D3 and 17% for HSE06-D3. In 70 random cases, two searches that were at least as thorough as this one differed by over 0.05 eV in five (by up to 1.2 eV, or about 50%), and in a sixth only one of them found a minimum with the molecule whole. So a lower structure is missed in a few per cent or more. In 25 cases, 1.3 to 2 times the area moved the energy by 0.02 eV on average (1%), and 0.19 at most. In 27 cases on nine crystalline faces, a slab half as thick again moved it by 0.01 eV on average (1%) and 0.08 at most, but on rutile TiO₂(110) the thickness moved it by up to 0.3 eV (12%). ", "notes": ["This is one patch of 1.2 nm² of one glass, whose sites differ from each other and from other patches'."], "doubts": ["Some of these results are doubtful; see the notes after them."], "adsorption_energy_eV": {"r²SCAN+rVV10": -1.47, "rev-vdW-DF2": -1.6, "RPBE-D3": -1.5, "HSE06-D3": -1.03}, "agreement": "The 4 functionals agree on the sign. They span 0.57 eV, or 39% of r²SCAN+rVV10's value.", "in_r²SCAN+rVV10": {"geometry": {"about": "A bond here is a distance within 0.4 Å of the sum of two covalent radii, or 0.3 Å with H.", "binding": "Its N is bonded to 2 Zn of the surface.", "bonds_to_the_surface": {"adsorbate N (which had bonds to 2 H) to surface Zn (which had bonds to 3 O)": {"ang": [1.99, 2.01], "bond_index_ICOBI": [0.37, 0.34]}}, "height_of_its_lowest_N_over_the_outermost_O_ang": 0.12, "its_most_changed_bonds_free_and_adsorbed_ang": {"N–H": [[1.026, 1.015], [1.026, 1.019]]}, "angles_free_and_adsorbed_deg": {"at its bonded N": [[102.8], [105.7]]}, "largest_move_in_the_slab_but_for_H_ang": {"Zn": 0.81}, "shortest_distance_to_its_periodic_images_ang": 9.68}, "parts_of_the_energy_eV": {"straining_the_slab": 1.96, "straining_the_adsorbate": 0.01, "joining_the_two_in_those_shapes": -3.44}, "rVV10's_term_within_the_whole_eV": -0.1, "bader_charges_e": {"net_on_the_adsorbate's_atoms": -0.47, "at_its_closest_bonds_before_and_after": {"adsorbate N (which had bonds to 2 H)": [-0.67, -1.24], "surface Zn (which had bonds to 3 O)": [1.28, 1.28]}}, "dipole_of_the_free_adsorbate_debye": 1.77, "shift_of_the_vacuum_level_on_adsorption_eV": -0.44, "moments_muB": {"free_adsorbate": 1.0, "clean_slab": 0.0, "slab_with_the_adsorbate": 1.0, "of_which_on_the_adsorbate_by_hirshfeld": 0.02, "largest_on_an_atom_of_the_slab": {"O": 0.39}}, "vibrations": {"about": "Harmonic and unscaled. The slab is fixed but for atoms bonded to the adsorbate (unless 6.5 or more times as heavy as their partner), so some modes are partly the slab's. The zero-point change is with all of it fixed. The adsorbed list has only modes with over 12% of their kinetic energy on the adsorbate. Modes against the surface are rough, and those under 100 cm⁻¹ aren't listed.", "free_per_cm": [3455, 3361, 1531], "adsorbed_per_cm": [3538, 3447, 1562, 864, 805, 539, 472, 426, 129, 117, 106], "change_of_zero_point_energy_on_adsorption_eV": 0.21}, "other_relaxed_structures": [{"binding": "Its N is bonded to 1 Ga of the surface.", "closest_bonds": ["adsorbate N (which had bonds to 2 H) to surface Ga (which had bonds to 4 O), 2.10 Å"], "energy_from_the_same_zero_eV": -1.21}], "structure": {"about": "In Å, from the slab's nearest atom, with z along the outward normal.", "cell_ang": [[10.829, 0.0, 0.0], [0.318, 10.751, 0.0], [0.0, 0.0, 28.0]], "adsorbate": ["N 0.85 -1.01 1.49", "H 0.16 -1.51 2.04", "H 1.33 -0.40 2.15"], "nearest_atoms_of_the_slab": ["Zn 0.00 0.00 0.00", "Zn 1.92 -2.33 0.43", "O 1.31 -1.24 -1.19", "O -1.93 -2.97 1.06", "O 1.05 -4.01 0.54", "Ga -0.79 -4.06 0.15", "Zn 3.18 -0.53 -1.08", "Ga -2.33 -1.96 -0.42", "O 0.28 1.80 -0.57", "O -1.84 -0.23 -0.70", "O 3.82 -2.12 -0.27"]}}, "orbital_levels_from_the_vacuum_eV": {"about": "A thin slab's edges differ from a thick crystal's, and may be those of either face. An empty level within 1.2 eV of the vacuum is left out.", "r²SCAN+rVV10": {"clean_slab_over_the_whole_zone": {"highest_filled": -7.22, "lowest_empty": -5.28}, "free_adsorbate": {"highest_filled": -7.51, "lowest_empty": -3.56}, "with_the_adsorbate_on_the_mesh": {"highest_filled": -6.88, "lowest_empty": -6.79, "shares_of_those_on_the_adsorbate": [0.01, 0.03]}}, "HSE06": {"clean_slab_over_the_whole_zone": {"highest_filled": -8.01, "lowest_empty": -4.99}, "free_adsorbate": {"highest_filled": -8.4, "lowest_empty": -3.23}, "with_the_adsorbate_on_the_mesh": {"highest_filled": -7.46, "lowest_empty": -6.93, "shares_of_those_on_the_adsorbate": [0.0, 0.02]}}}, "notes_on_the_results": {"doubts": ["With the adsorbate the slab has little or no gap in r²SCAN+rVV10, so the energy may depend more than usual on the cell, the mesh and the functional."]}, "runs_below": "They are those on the slab with its adsorbate, and any that ran out of memory. The references' had like inputs, and are left out with their warnings. The first steps were stopped after six on purpose, which the DFT code can call a failure.", "run_times": ["search for poses with the learned potential PET-MAD-S 1.6.0 and D3 (96 atoms): 638 s on 16 vCPUs (AMD EPYC).", "r²SCAN+rVV10 first steps from several poses in the DFT code, 3 runs (96 atoms): 286 to 745 s each on 8 vCPUs (AMD EPYC).", "r²SCAN+rVV10 relaxation (96 atoms): 349 s on 8 vCPUs (AMD EPYC).", "r²SCAN+rVV10 forces at displaced structures, for vibrations, in the DFT code (96 atoms): 1,557 s on 8 vCPUs (AMD EPYC).", "r²SCAN+rVV10 single point, 2 runs (96 atoms): 140 to 326 s each on 8 vCPUs (AMD EPYC).", "rev-vdW-DF2 and RPBE single points (96 atoms): 194 s on 8 vCPUs (AMD EPYC).", "HSE06 single point (96 atoms): 26 s on one H200.", "r²SCAN+rVV10 single point (96 atoms): 425 s on 16 vCPUs (Intel Xeon)."]}